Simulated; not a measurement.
{"formula": "C12H10FN3O", "space_group": "P2_1", "property": "effective masses", "method": {"name": "r²SCAN+rVV10 without spin–orbit coupling or phonons, as the bare bands' conductivity masses, averaged over each edge's carriers at 300 K", "program": "The DFT code and BoltzTraP2 26.3.1"}, "notes": ["A carrier's mass is the harmonic mean over directions.", "The distance to the next band is the least at one k-point, among the states within 0.1 eV of the edge.", "A density-of-states mass gives the effective density of states at 300 K, and can lie under the conductivity mass where a band isn't parabolic.", "Coordinates of k are in the reciprocal axes of the conventional cell.", "The remaining notes are on the crystal's structure and ground state.", "In a crystal of molecules, the gap in r²SCAN+rVV10 was typically 35 to 45% narrower than by G₀W₀ in our tests."], "values": {"electron_mass_mₑ": 18, "electron_masses_by_direction_mₑ": {"along b": 12, "at 8° from [10−1]": 18, "at 15° from [101]": 34}, "electron_density_of_states_mass_mₑ": 13, "effective_density_of_conduction_states_at_300_K_per_cm3": 1.2e+21, "conduction_bottom_at": "near k = (0.47, 0.34, −0.53)", "distance_to_the_next_conduction_band_eV": 0.0, "hole_mass_mₑ": 5.0, "hole_masses_by_direction_mₑ": {"along b": 2.4, "at 4° from c": 7.9, "at 4° from the normal to the bc plane": 16}, "hole_density_of_states_mass_mₑ": 4.1, "effective_density_of_valence_states_at_300_K_per_cm3": 2.1e+20, "valence_top_at": "zone-boundary point k = (0.5, 0, 0)", "distance_to_the_next_valence_band_eV": 0.02}, "structure": {"cell": {"a": 9.495, "b": 5.297, "c": 10.812, "beta": 109.32}, "sites": [["C", "2a", 0.0156, 0, 0.2619], ["C", "2a", 0.0211, 0.8023, 0.179], ["C", "2a", 0.0914, 0.2726, 0.941], ["C", "2a", 0.1047, 0.6658, 0.7765], ["C", "2a", 0.2112, 0.4401, 0.9776], ["C", "2a", 0.2191, 0.6374, 0.8961], ["C", "2a", 0.3266, 0.5474, 0.5697], ["C", "2a", 0.3417, 0.3431, 0.655], ["C", "2a", 0.4064, 0.9713, 0.2252], ["C", "2a", 0.4242, 0.1724, 0.3109], ["C", "2a", 0.4444, 0.7135, 0.5869], ["C", "2a", 0.4757, 0.3054, 0.7576], ["H", "2a", 0.0849, 0.12, 1.0056], ["H", "2a", 0.1017, 0.0259, 0.3557], ["H", "2a", 0.1133, 0.67, 0.209], ["H", "2a", 0.1233, 0.2057, 0.5579], ["H", "2a", 0.2221, 0.5747, 0.4907], ["H", "2a", 0.299, 0.4171, 0.071], ["H", "2a", 0.312, 0.7677, 0.9233], ["H", "2a", 0.3014, 0.9441, 0.147], ["H", "2a", 0.435, 0.8729, 0.522], ["H", "2a", 0.4863, 0.1466, 0.823], ["O", "2a", 0.0004, 0.4022, 0.4167], ["N", "2a", 0.1095, 0.865, 0.6888], ["N", "2a", 0.2212, 0.18, 0.6346], ["N", "2a", 0.2276, 0.0023, 0.7212], ["F", "2a", 0.3087, 0.334, 0.2937]], "relaxed_in": "r²SCAN+rVV10", "starting_structure": "a measured one from the Crystallography Open Database"}, "ground_state": {"method": "r²SCAN+rVV10", "program": "dft", "energy_above_hull_meV_per_atom": 362, "magnetic_order": "none"}, "notes_on_the_results": {"on_the_method": {"known_error": "We have no test on crystals of molecules or on bands as narrow as its electrons' and holes', whose masses depend strongly on the functional, and whose real carriers often hop as small polarons."}}, "run_times": {"this_property": ["r²SCAN+rVV10 single point with band energies, 5 runs (54 atoms, 24 k-points): from 10 s (bands at 1 k-point) to 99 s (bands at 320 k-points) on 16 vCPUs (AMD EPYC), summing to 3.8 min.", "BoltzTraP2, band interpolation and Boltzmann transport (54 atoms, 4 bands, 159 irreducible k-points): 3 s on 4 vCPUs (AMD EPYC).", "Together these used 62 vCPU-minutes."]}}